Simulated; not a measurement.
{"formula": "Pt3CrO8", "space_group": "P6_3mc", "property": "piezoelectric response", "method": {"name": "PBEsol+U (U = 2.8 eV on Cr), from the Berry phases and stresses of strained cells, the Born charges and the vibrations at Γ, at 0 K, in its magnetic order", "program": "dft", "known_error": "In our tests of r²SCAN on three crystals like wurtzite, d₃₃ was 2 to 20% from the measured one, and a soft crystal's coefficients, or those whose electrons' and atoms' parts largely cancel, can be much further off; none of those tests was on a magnet or was in PBEsol+U."}, "notes": ["The coefficients are the independent ones of one domain, in Voigt's notation, with x along a and y in the plane of a and b. e is for a held strain, and d for a free crystal. Both change sign in the inverted crystal.", "HSE06, or a U, can also open a gap in a crystal that is really a metal, and an insulator's response then doesn't apply to it.", "The remaining notes are on the crystal's structure and ground state.", "Without a U, r²SCAN can turn an insulating oxide or halide with moments into a metal.", "r²SCAN can give a metal moments that are too large, or that the real one lacks, and can choose the wrong order."], "caution": "Some of these results are doubtful; see the notes after them.", "values": {"largest_longitudinal_e_C_per_m2": null, "largest_longitudinal_d_pC_per_N": null, "largest_shear_d_pC_per_N": null, "size_of_hydrostatic_d_pC_per_N": null, "largest_longitudinal_g_mV_m_per_N": null, "largest_thickness_coupling_k2_percent": null, "largest_shear_thickness_coupling_k2_percent": null, "largest_clamped_film_e31f_C_per_m2": null, "largest_harvesting_figure_GPa": null, "e_C_per_m2": null, "d_pC_per_N": null}, "structure": {"cell": {"a": 6.091, "c": 8.601}, "sites": [["Pt", "6c", 0.1678, 0.8322, 0], ["Cr", "2b", "1/3", "2/3", 0.2881], ["O", "2a", 0, 0, 0.1124], ["O", "2b", "1/3", "2/3", 0.8863], ["O", "6c", 0.1683, 0.8317, 0.3861], ["O", "6c", 0.4754, 0.5246, 0.1339]], "relaxed_in": "r²SCAN", "starting_structure": "a calculated one from the Alexandria database"}, "ground_state": {"method": "r²SCAN", "program": "dft", "energy_above_hull_meV_per_atom": 106, "magnetic_order": "ferromagnetic", "kind_of_order_is_decided_in_this_method": false}, "notes_on_the_results": {"notes": ["In r²SCAN the gap is under 0.3 eV, so the crystal was relaxed again in PBEsol+U, with a U of 2.8 eV on Cr. These results are for that crystal, and the structure that is given is the one from which it began. The new cell is 0.4% larger, and its gap on the k-mesh is 0.14 eV. Part of any difference from a crystal whose values are in another functional is then the functional's.", "The numbers that follow are only as calculated, and are too unsure to count as results. In PBEsol+U the least direct gap is only 0.14 eV, under our limit of 0.3 eV, below which the response to a field may not be converged.", "Piezoelectric stress coefficients, with x along a and y in the plane of a and b: e₁₅ = −0.19, e₃₁ = −0.17 and e₃₃ = 0.02 C/m². Strain coefficients, for a free crystal, as calculated but too unsure to count: d₁₅ = −3.2, d₃₁ = −0.6 and d₃₃ = 0.8 pC/N.", "Elastic constants, with the atoms free and no field: C₁₁ = 277, C₁₂ = 114, C₁₃ = 80.5, C₃₃ = 137 and C₄₄ = 58.9 GPa.", "The longitudinal e is largest in size along any direction 55° from c, at −0.21 C/m². Of that, −0.12 comes from the electrons with the atoms held, and −0.09 from the atoms' shifts, to which the vibration at 488 cm⁻¹ (92% O, by kinetic energy) gives −0.25.", "A plate's most nearly longitudinal thickness vibration has a coupling k² of up to 0.1%, with the plate's normal along any direction 44° from c. Along it, the static permittivity with the cell held is 22.6, and the stiffness against stretching is 199 GPa. A shear thickness vibration's k² is up to 0.2%, with the normal along any direction normal to c. Its motion is along (x, y, z) = (0.00, 0.00, 1.00) if the normal lies along x, with an e of 0.19 C/m² in size and a stiffness at zero field of 58.9 GPa. The static permittivity along that normal is 33.1.", "In a film that its substrate holds in the plane, the transverse coefficient e₃₁,f, which is the charge on its faces for a stretch in the plane, is up to 0.18 C/m² in size, with the film's normal along any direction 53° from c. With that normal, e₃₁,f is +0.18 C/m² for a stretch along (x, y, z) = (−0.60, 0.00, 0.80) if the normal lies between x and z, against −0.01 for one across that. Of the +0.18, +0.36 comes from the electrons with the atoms held, and −0.18 from the atoms' shifts, to which the vibration at 521 cm⁻¹ (98% O, by kinetic energy) gives −0.21. The harvesting figure e₃₁,f²/ε is up to 0.27 GPa, with the normal along c, where the film's relative permittivity is 13.1.", "In size, the largest longitudinal d is 1.3 pC/N, along any direction 58° from c. The largest voltage coefficient g of a plate with electrodes on its faces, which is d over the free crystal's permittivity, both along its normal, is 7.0 mV m/N, along c. The largest shear coefficient of any cut is 3.2 pC/N in size, with the field along any direction normal to c, and the shear in a plane that contains the field. The hydrostatic coefficient, which is the polarisation that an equal pressure on all sides gives, is 0.4 pC/N in size. For a field along the polar axis, in whichever sense gives the larger result, the least of the three principal strain coefficients is −0.6 pC/N. That is no further from zero than its error of 0.8 pC/N, so its sign isn't settled.", "The crystal has no gap in r²SCAN, and a separate run found one of 0.84 eV in HSE06. That gap is without spin–orbit coupling, which could narrow or close it.", "The remaining notes are on the crystal's structure and ground state.", "The magnetic order is undecided, since the lowest states are too close to rank with confidence.", "The Cr ions lie on a symmetry axis and, by a rough count from the net moment, may have their d level partly filled, and no run started from a Jahn–Teller distortion that alternates from ion to ion. So r²SCAN could have missed a gap that needs such a distortion, or an order of the orbitals or charges."]}, "run_times": {"this_property": ["r²SCAN+U single point, 8 runs (24 atoms, spin-polarised): from 18 s (3×3×3 k-mesh, light settings) to 54 s (48 k-points) on 4 vCPUs, summing to 4.5 min.", "r²SCAN+U single point, 2 runs (24 atoms, spin-polarised): 18 s (180 k-points) and 22 s (6×6×6 k-mesh) on 16 vCPUs.", "r²SCAN+U search for the lowest filling of the orbitals, 2 runs (24 atoms, 18 k-points, spin-polarised, light settings): 28 s to 1.8 min each on 4 vCPUs (Intel Xeon).", "r²SCAN+U relaxation (24 atoms, 180 k-points, spin-polarised, 6 steps): 39 s on 16 vCPUs (AMD EPYC).", "PBEsol+U single point, 14 runs (24 atoms, spin-polarised): from 12 s (3×3×3 k-mesh, light settings) to 48 s (6×6×6 k-mesh) on 4 vCPUs (Intel Xeon), summing to 6.5 min.", "PBEsol+U search for the lowest filling of the orbitals, 2 runs (24 atoms, 18 k-points, spin-polarised, light settings): 20 to 63 s each on 4 vCPUs (Intel Xeon).", "PBEsol+U relaxation (24 atoms, 180 k-points, spin-polarised, 6 steps): 53 s on 16 vCPUs (Intel Xeon).", "PBEsol+U single point with band energies, 2 runs (24 atoms, 180 k-points, spin-polarised): 21 s (bands at 39 k-points) and 23 s (bands at 70 k-points) on 16 vCPUs (AMD EPYC).", "PBEsol+U DFPT Γ-point phonons, permittivity and Born charges with their ground state (24 atoms, 180 k-points, 320-point k-mesh for the density and further k-points of its own for the field's response, spin-polarised): 4.7 min on 32 vCPUs (AMD EPYC).", "PBEsol+U single point with Berry-phase polarisation, 5 runs (24 atoms, 384 k-points, spin-polarised): 22 to 69 s each on 16 vCPUs, summing to 3.4 min.", "Together these used 5.2 vCPU-hours."]}}